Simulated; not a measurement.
{"formula": "NaPbCuS2", "space_group": "P2/c", "property": "band gap", "method": {"name": "HSE06, without phonons or spin–orbit coupling, but for the values that name the coupling", "program": "dft", "known_error": "In our tests on 56 compounds of Tl, Pb or Bi, HSE06 without spin–orbit coupling missed the measured gap by 0.5 eV on average, and was usually too wide."}, "notes": ["The change that spin–orbit coupling makes to the gap is from HSE06 made self-consistent with it.", "In our tests on 16 gaps under 4 eV, HSE06 with the coupling was 0.2 eV narrower than measured on average, and it can be 1 eV narrower in an ionic crystal.", "Coordinates of k are in the reciprocal axes of the conventional cell."], "values": {"band_gap_eV": 1.8, "gap_type": "indirect", "valence_top_at": "zone-boundary point k = (0, 0.5, 0)", "conduction_bottom_at": "Γ", "least_direct_gap_eV": 2.71, "least_direct_gap_at": "Γ", "band_gap_with_spin_orbit_eV": 1.58, "least_direct_gap_with_spin_orbit_eV": 2.5}, "structure": {"cell": {"a": 6.794, "b": 4.814, "c": 7.547, "beta": 102.49}, "sites": [["Na", "2e", 0, 0.483, 0.25], ["Pb", "2f", 0.5, 0.836, 0.25], ["Cu", "2a", 0, 0, 0], ["S", "4g", 0.2631, 0.2488, 0.0447]], "relaxed_in": "r²SCAN", "starting_structure": "a calculated one from the Alexandria database"}, "ground_state": {"method": "r²SCAN", "program": "dft", "energy_above_hull_meV_per_atom": 64, "band_gap_eV": 1.3, "band_gap_with_spin_orbit_eV": 1.09, "magnetic_order": "none"}, "run_times": {"this_property": ["HSE06 single point with band energies, 2 runs (10 atoms): 9 s (18 k-points, bands at 1 k-point) and 42 s (64 k-points, bands at 4 k-points) on 16 vCPUs (Intel Xeon).", "HSE06+SOC single point with band energies (10 atoms, 18 k-points, bands at 1 k-point): 81 s on 16 vCPUs (Intel Xeon).", "Together these used 35 vCPU-minutes."]}}